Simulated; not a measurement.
{"formula": "ZrF", "space_group": "R-3m", "property": "optical response and colour of a metal", "method": {"name": "r²SCAN+rVV10", "program": "dft", "known_error": "In our tests on 21 metals, its reflectance near 633 nm missed the measured one by 4 percentage points in the median, but by 19 to 28 in copper, TiN and AuAl₂, and in an earlier test by 38 in VN."}, "notes": ["The spectrum is that of independent particles, without local fields or spin–orbit coupling. The free electrons' damping isn't calculated, but taken as 0.1 eV. The transitions between bands are smeared by 0.1 eV, and their lifetimes, which would smooth peaks and dips, are left out.", "A reflectance is a flat surface's at normal incidence, and the colour is that of its mirror reflection in daylight. They and ε are means over polarisations. The film is free-standing and has that mean ε, and the sunlight is AM1.5G. The sphere is far smaller than the wavelength, and a value for a range is a mean over photon energy. The dip is the lowest clear local minimum from 390 to 750 nm, and its place is only rough.", "Local fields would change ε most for light polarised perpendicular to its layers.", "The lowest plasmon is taken as the first energy at which ε₁ rises through zero with an ε₂ under 2, or under 5 if that zero is sharp. The strongest peak of energy loss can lie far higher."], "structure": {"cell": {"a": 3.263, "c": 21.274}, "sites": [["Zr", "6c", 0, 0, 0.1107], ["F", "6c", 0, 0, 0.3842]], "relaxed_in": "r²SCAN+rVV10", "starting_structure": "a calculated one from the Alexandria database"}, "values": {"unscreened_plasma_energy_of_free_electrons_eV": 1.55, "least_unscreened_plasma_energy_over_polarisations_eV": 0.77, "polarisation_of_plasmon_and_onset": "across c", "lowest_plasmon_eV": 6.99, "interband_onset_eV": null, "reflectance_percent": {"450 nm": 39, "550 nm": 32, "633 nm": 36, "650 nm": 37}, "permittivity_at_633_nm": {"ε1": 8.8, "ε2": 10}, "dip_in_reflectance": {"wavelength_nm": 540, "reflectance_percent": 32}, "interband_ε2": {"0.5 eV": 10, "0.75 eV": 8.6, "1 eV": 7.3, "1.25 eV": 6.8, "1.5 eV": 6.5, "2 eV": 9.8, "3 eV": 11, "5 eV": 5.7}, "colour_CIELAB": {"L*": 64, "a*": 6, "b*": -7, "C*": 9}, "sunlight_absorbed_by_an_opaque_piece_percent": 64, "daylight_through_a_10_nm_film_percent": 44, "width_of_hyperbolic_range_eV": 0.0, "absorption_of_a_small_sphere_in_water_um2_per_um3": {"400 to 700 nm": 11, "700 to 1350 nm": 4.6}, "mean_interband_ε2_from_800_to_2500_nm": 7.7}, "ground_state": {"method": "r²SCAN+rVV10", "program": "dft", "energy_above_hull_meV_per_atom": 64, "magnetic_order": "none"}, "notes_on_the_results": {"notes": ["The free electrons' plasma energy is 1.55 eV (1.8 across c and 0.8 along c). The plasmon is given for light polarised across c, where the crystal conducts best. That polarisation's ε₁ first rises through zero at 0.32 eV, but with an ε₂ of 14 that is too damped to count as a plasmon. The lowest zero that is sharp, or has little loss, is the plasmon at 6.99 eV. By axis, the lowest plasmons are: 6.99 eV (a zero at 0.32 eV is too damped) across c and 5.90 eV (a zero at 0.21 eV is too damped) along c.", "Up to 8 eV, the mean ε₂ of the transitions between bands has 6 peaks, of which the lowest in energy and the most prominent are 9.9 at 0.6 eV, 10 at 2.0 eV, 14 at 2.8 eV and 17 at 3.6 eV. For light polarised across c, the ε₂ of the transitions between bands is already over 1 at 0.3 eV, the lowest energy that is looked at, so no onset is given. A clear window, in which it stays under 1 just above the plasmon, is looked for only where the plasmon lies under 5 eV.", "At 633 nm, depending on the polarisation, it reflects 33% across c and 43% along c, a contrast of 10 points.", "Between 0.5 and 5 eV, a small sphere of it in water absorbs with its most prominent peak at 3.35 eV, where its cross-section for each volume is 32 μm² per μm³ and ε is −2.5 + 5.0i for the polarisation that absorbs most. By 5 eV that cross-section has risen further, to 86. The sphere's plasmon needs ε₁ near −3.5 and a small ε₂.", "From 3.64 eV to 4.93 eV, ε₁ is negative for one polarisation and positive for another, and that is the widest of several such stretches. But to count as hyperbolic it has to be larger in size than ε₂ in both, and no such range is 0.05 eV wide. Within that stretch it comes nearest at 4.48 eV, where ε is −2.7 + 6.0i across c and 3.9 + 6.1i along c.", "The remaining notes are on the crystal's structure and ground state.", "Another structure of this formula, one from Alexandria in space group R-3m too but with its atoms arranged differently, lies 17 meV per atom below the crystal."]}, "run_times": {"this_property": ["r²SCAN+rVV10 single point with independent-particle optics (4 atoms, 968 k-points, 51 bands, k·p interpolation between the k-points): 24 s on 4 vCPUs (AMD EPYC)."]}}